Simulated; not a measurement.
{"formula": "SiC", "space_group": "P3m1", "property": "point defect", "of": {"defect": "As on Si's site", "site": ["Si", "1c", "2/3", "1/3", 0.7]}, "method": {"name": "r²SCAN supercell at one k-point, searched from several starting structures in PBEsol, corrected for its size, and set against HSE06's band edges", "program": "VASP 6.6.1, with our DFT code for the band edges and the permittivity, and pydefect 0.10.1 for the correction", "known_error": "Twenty donors' levels were 0.15 eV from measured ones on average, but the seven deeper than 0.1 eV were 0.4 off and the worst 1.4; formation energies were 0.5 eV off for Schottky and Frenkel pairs, nearly all in halides, and a like calculation of neutral oxygen vacancies was 0.8 eV off."}, "notes": ["The remaining notes are on the crystal's structure and ground state.", "The gap in r²SCAN is typically 20 to 30% too narrow, by our tests."], "caution": "Some of these results are doubtful; see the notes after them.", "values": {"host_band_gap_eV": 2.9, "stable_charges": [1, 0], "transition_levels": [{"charges": "+1/0", "above_valence_band_eV": 2.84, "below_conduction_band_eV": 0.06, "kind": "shallow donor"}], "formation_energy_with_fermi_level_at_valence_band_top_eV": {"+1": 0.12, "0": 2.95}, "formation_energy_with_fermi_level_in_mid_gap_eV": 1.57, "growth_for_these_energies": {"favours_the_defect": "most", "chemical_potentials_from_elements_at_0_K_eV": {"As": 0.0, "Si": -0.6}, "in_equilibrium_with": ["elemental As", "elemental C"]}}, "measured": ["Measured on SiC (4H, P63mc): defect level below the conduction band 67 meV, or 0.067 eV (for As, donor, hexagonal site, Hall effect).", "Measured on SiC (4H, P63mc): defect level below the conduction band 66.8 meV (for As, donor, hexagonal site).", "Measured on SiC (4H, P63mc): defect level below the conduction band 127 meV (for As, donor, cubic site)."], "structure": {"cell": {"a": 3.078, "c": 25.182}, "sites": [["Si", "1a", 0, 0, 0], ["Si", "1a", 0, 0, 0.2001], ["Si", "1a", 0, 0, 0.4001], ["Si", "1a", 0, 0, 0.6002], ["Si", "1b", "1/3", "2/3", 0.1001], ["Si", "1b", "1/3", "2/3", 0.5002], ["Si", "1b", "1/3", "2/3", 0.8001], ["Si", "1c", "2/3", "1/3", 0.3001], ["Si", "1c", "2/3", "1/3", 0.7], ["Si", "1c", "2/3", "1/3", 0.9001], ["C", "1a", 0, 0, 0.075], ["C", "1a", 0, 0, 0.275], ["C", "1a", 0, 0, 0.4751], ["C", "1a", 0, 0, 0.6752], ["C", "1b", "1/3", "2/3", 0.1753], ["C", "1b", "1/3", "2/3", 0.5754], ["C", "1b", "1/3", "2/3", 0.8753], ["C", "1c", "2/3", "1/3", 0.3753], ["C", "1c", "2/3", "1/3", 0.775], ["C", "1c", "2/3", "1/3", 0.9751]], "relaxed_in": "r²SCAN", "starting_structure": "a measured one from the Crystallography Open Database"}, "ground_state": {"method": "r²SCAN", "program": "our DFT code", "energy_above_hull_meV_per_atom": 0, "magnetic_order": "none"}, "notes_on_the_results": {"notes": ["Charges from +1 to −1 were calculated, in a supercell of 180 atoms whose images lie 9.2 Å apart. There, at one mean-value k-point, away from Γ, VASP relaxed twelve defect structures with PBEsol, and then, with r²SCAN, the best at each charge that the defect held. A relaxation stops, often at its first step in the second functional, once it is predicted to gain under 4 meV more in the first or 8 meV in the second, and that gain is counted. One that runs out of steps may have up to 50 meV left. The size correction (after Kumagai and Oba) uses a static permittivity of 9.8 to 10.3 by axis. Of three sites it is on the one that is lowest at a charge of +1, by 0.02 and 0.06 eV in PBEsol. Its other charges were started only there, and on another site its levels may differ. Of the ten sites that Si has, only three were calculated.", "Aligned by the mean electrostatic potential, HSE06's valence-band top lies 0.49 eV below r²SCAN's, and its conduction-band bottom 0.03 eV above r²SCAN's, whose gap is 2.38 eV with the supercell's settings. Unless it is said below, a deep level stays put while those edges move, so its depth changes by that edge's shift.", "The level (+1/0) is shallow: no deeper state of its electron was found by a search that began in PBEsol, and a hydrogen-like model with a calculated band mass of 0.47 free-electron masses binds it by roughly 0.065 eV.", "At a charge of +1, it has 4 C at 1.93 Å, where Si had 4 C at 1.89 Å.", "At a charge of −1 the extra electrons spread widely from each of the search's usual starting structures that settled in PBEsol, whose conduction band lies too low. So four distorted starting structures were relaxed again at a k-point where that band lies 0.38 eV higher. None gave a settled structure with those electrons localised in the gap. A DX centre isn't ruled out.", "With the Fermi level at the valence-band top, the formation energy is 6.39 eV at a charge of −1. By these runs that charge is never stable, and in a larger cell the defect may not keep it.", "Only the nearest neighbours are listed, so longer bonds may be left out. HSE06 often makes so wide a gap too narrow, by a few tenths of an eV or, in the widest, by over 2 eV, so levels may lie further from one edge or both than is given, and one just inside the true gap may be missed. The edges' error also passes into the formation energies of charged states, and of those with a shallow or localised carrier.", "The remaining notes are on the crystal's structure and ground state.", "Another structure of this formula is level with the crystal within the error of its estimate. The estimate rests on a stored DFT result in VASP's r²SCAN, shifted by a fit to the scale of our DFT code's r²SCAN. Only the shift depends on a structure that a learned potential relaxed."]}, "run_times": {"this_property": ["Our DFT code, r²SCAN single point (20 atoms, 64 k-points): 9 s on 4 vCPUs (AMD EPYC 7R13).", "Our DFT code, HSE06 single point (20 atoms, 64 k-points): 28 s on 16 vCPUs (AMD EPYC).", "Our DFT code, r²SCAN single point with band energies (20 atoms, 144 k-points, bands at 4 k-points): 10 s on 4 vCPUs (Intel Xeon 6975P-C).", "Our DFT code, r²SCAN DFPT Γ-point phonons, permittivity and Born charges with their ground state (20 atoms, 64 k-points, further k-points of its own for the field's response): 5 s on one H100 GPU.", "pydefect, finite-size charge corrections, 13 runs: 3 to 6 s each on 4 vCPUs, summing to 54 s.", "Its runs, timed or not, include those on the perfect crystal, and any on an element, but not those behind its hull of competing phases."]}}